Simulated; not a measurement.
{"formula": "YMg2Au", "space_group": "Cmcm", "property": "Bader charges", "method": {"name": "r²SCAN, with Bader's analysis of the density", "program": "our DFT code", "known_error": "In our tests on over 100 crystals, our DFT code's and VASP's mean charges of an element differed by 0.01 e in the median, and by about 0.3 e at most, in perchlorates, where our DFT code's match a calculation with all the electrons."}, "notes": ["A Bader charge is not an oxidation state: in a salt it's usually smaller, and in an alloy it also counts how the atoms share the space.", "Our own script averages the atoms' charges, and gives any maximum of the density on a bond between two like atoms of a non-metal or metalloid to those atoms.", "Electrons between the atoms, as in an electride, count as an atom's unless the density has a maximum there.", "The values leave out spin–orbit coupling."], "caution": "Some of these results are doubtful; see the notes after them.", "values": {"mean_charges_e": {"Y": 1.49, "Mg": null, "Au": -3.46}, "mean_basin_volumes_Å3": {"Y": 19.6, "Mg": 11.3, "Au": 46.5}, "electrons_outside_the_atoms_per_formula_unit": null}, "structure": {"cell": {"a": 4.348, "b": 10.352, "c": 8.09}, "sites": [["Y", "4c", 0, 0.058, 0.25], ["Mg", "8f", 0, 0.3523, 0.0549], ["Au", "4c", 0, 0.7671, 0.25]], "relaxed_in": "r²SCAN", "starting_structure": "a calculated one from the Alexandria database"}, "ground_state": {"method": "r²SCAN", "program": "our DFT code", "energy_above_hull_meV_per_atom": 13, "magnetic_order": "none"}, "notes_on_the_results": {"notes": ["The density has maxima away from the nuclei, whose 0.21 electrons per formula unit belong to no atom.", "Some are so faint that a small change of the density could remove them. Mg has +1.09 e with them and about +0.99 without, so its charge is not settled.", "The basins leave out 3% of the cell, where the density is under 0.001 electrons per bohr³ or belongs to no atom."]}, "run_times": {"this_property": ["Our DFT code, r²SCAN single point with Bader charges (8 atoms, 480 k-points): 29 s on 4 vCPUs (AMD EPYC)."]}}